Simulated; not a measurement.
{"formula": "Y2WO6", "space_group": "P2_12_12_1", "property": "point defect", "of": {"defect": "N on O's site", "site": ["O", "4a", 0.1831, 0.6374, 0.8194]}, "method": {"name": "r²SCAN supercell at one k-point, searched from several starting structures in PBEsol, corrected for its size, and set against HSE06's band edges", "program": "VASP 6.6.1, with our DFT code for the band edges and the permittivity, and pydefect 0.10.1 for the correction", "known_error": "Twenty-four acceptors' levels were 0.26 eV from measured ones on average, and mostly too deep; formation energies were 0.5 eV off for Schottky and Frenkel pairs, nearly all in halides, and a like calculation of neutral oxygen vacancies was 0.8 eV off."}, "notes": ["The remaining notes are on the crystal's structure and ground state.", "A real form can lie above another if it is made at high pressure or temperature. DFT can also misrank two forms, as r²SCAN puts rutile above anatase, and hcp Co above bcc.", "In a wide-gap oxide of Ti, V, Nb, Ta, Mo or W, the gap in r²SCAN is typically 0 to 15% below the measured edge of absorption, by our tests."], "caution": "Some of these results are doubtful; see the notes after them.", "structure": {"cell": {"a": 5.22, "b": 9.049, "c": 9.905}, "sites": [["Y", "4a", 0.0196, 0.103, 0.4656], ["Y", "4a", 0.0369, 0.2195, 0.8719], ["W", "4a", 0.0392, 0.495, 0.3471], ["O", "4a", 0.0827, 0.8439, 0.0307], ["O", "4a", 0.1749, 0.9528, 0.2965], ["O", "4a", 0.1831, 0.6374, 0.8194], ["O", "4a", 0.1932, 0.6392, 0.2365], ["O", "4a", 0.2307, 0.1129, 0.0679], ["O", "4a", 0.2525, 0.4102, 0.9936]], "relaxed_in": "r²SCAN", "starting_structure": "a measured one from the Crystallography Open Database"}, "values": {"host_band_gap_eV": 4.99, "stable_charges": [3, 2, 1, 0, -1], "further_charges_may_be_stable": true, "transition_levels": [{"charges": "+3/+2", "above_valence_band_eV": 1.24, "below_conduction_band_eV": 3.75}, {"charges": "+2/+1", "above_valence_band_eV": 1.73, "below_conduction_band_eV": 3.25}, {"charges": "+1/0", "above_valence_band_eV": 1.93, "below_conduction_band_eV": 3.06}, {"charges": "0/-1", "above_valence_band_eV": 2.15, "below_conduction_band_eV": 2.83}], "formation_energy_with_fermi_level_at_valence_band_top_eV": {"+3": -2.48, "+2": -1.24, "+1": 0.49, "0": 2.42, "-1": 4.57}, "formation_energy_with_fermi_level_in_mid_gap_eV": 2.08, "growth_for_these_energies": {"favours_the_defect": "most", "chemical_potentials_from_elements_at_0_K_eV": {"N": -1.03, "O": -3.39}, "in_equilibrium_with": ["N₂ gas at 1000 K and 1 bar", "elemental W", "solid Y₆WO₁₂ from the Materials Project"]}, "unpaired_electrons": {"+3": 2, "+2": 1, "+1": 0, "0": 1, "-1": 0}, "capture_of_a_carrier": {"charge_before": 0, "captures": "electron", "zero_phonon_line_eV": 2.83, "relaxation_energy_eV": 1.48, "mean_phonon_energy_meV": 50, "huang_rhys_factor": 29.5, "classical_barrier_to_nonradiative_capture_eV": 0.31, "emission_peak_if_radiative_eV": 1.35, "emission_width_at_300_K_eV": 0.74}}, "ground_state": {"method": "r²SCAN", "program": "our DFT code", "energy_above_hull_meV_per_atom": 16, "magnetic_order": "none"}, "notes_on_the_results": {"notes": ["Charges from +3 to −1 were calculated, in a supercell of 72 atoms whose images lie 10.4 Å apart. There, at one mean-value k-point, away from Γ, VASP relaxed 18 defect structures with PBEsol, and then, with r²SCAN, the best at each charge that the defect held. A relaxation stops, often at its first step in the second functional, once it is predicted to gain under 4 meV more in the first or 8 meV in the second, and that gain is counted. One that runs out of steps may have up to 50 meV left. The size correction (after Kumagai and Oba) uses a static permittivity of 16.9 to 19.6 by axis. Of three sites it is on the one that is lowest at a charge of −1, by 0.15 and 0.35 eV in PBEsol. Its other charges were started only there, and on another site its levels may differ. Of the six sites that O has, only three were calculated.", "Aligned by the mean electrostatic potential, HSE06's valence-band top lies 0.74 eV below r²SCAN's, and its conduction-band bottom 0.44 eV above r²SCAN's, whose gap is 3.81 eV with the supercell's settings. These values leave out spin–orbit coupling, which narrows the ground state's gap by 0.08 eV. Unless it is said below, a deep level stays put while those edges move, so its depth changes by that edge's shift.", "At a charge of −1, it has 1 W at 1.80 Å and 2 Y at 2.33 to 2.47 Å, where O had 1 W at 1.90 Å and 2 Y at 2.34 to 2.40 Å. At a charge of 0, with one unpaired electron and 61% of the atoms' spin on one N, it has 1 W at 1.92 Å and 2 Y at 2.39 to 2.44 Å, where O had 1 W at 1.90 Å and 2 Y at 2.34 to 2.40 Å. At a charge of +1, it has 1 O at 1.54 Å, 1 W at 1.89 Å and 1 Y at 2.44 Å, where O had 1 W at 1.90 Å and 2 Y at 2.34 to 2.40 Å (of which 1 Y is now 2.71 Å away), and lies 0.4 Å off the site, and one O atom has moved 0.8 Å towards the defect's site. At a charge of +2, with one unpaired electron and 63% of the atoms' spin on one N, it has 1 O at 1.37 Å, 1 W at 2.05 Å and 1 Y at 2.47 Å, where O had 1 W at 1.90 Å and 2 Y at 2.34 to 2.40 Å (of which 1 Y is now 3.04 Å away), and lies 0.8 Å off the site, and one O atom has moved 0.7 Å towards the defect's site. At a charge of +3, with two unpaired electrons and 83% of the atoms' spin on one N and one O, it has 1 O at 1.27 Å, where O had 1 W at 1.90 Å and 2 Y at 2.34 to 2.40 Å (of which 2 Y are now 2.57 to 3.16 Å away and 1 W is now 2.23 Å away), and lies 1.0 Å off the site, and one O atom has moved 0.9 Å off its site.", "At a charge of 0 the defect can capture an electron from the conduction-band bottom, which frees 2.83 eV. The atoms then move, by 4.0 amu^½ Å in mass-weighted distance, and give 1.48 eV to phonons, so the emission peaks at 1.35 eV. Of that relaxation, 0.35 eV is the correction for the cell's size, mostly for the ions' polarisation beyond it. The motion and its forces are only those within the cell. By the forces that set off that motion, the phonons' mean energy is 50 meV, and so the Huang–Rhys factor is 29. That makes the band 0.64 eV wide at half its height in the cold, and 0.74 eV at 300 K. The two states' parabolas cross 0.31 eV up, which is the classical barrier to capture without light. Any error in HSE06's gap passes into these energies. Stiff modes rule the phonons' mean energy, so the Huang–Rhys factor is a lower bound. The electron is taken from its band's edge, though by this method it first traps itself in this crystal, by 0.71 eV, which would lower the zero-phonon line by as much. In our tests in GaN, this method's emission peaks were 0.15 to 0.9 eV too low.", "N₂ and O₂ are taken as no richer than at 1000 K and 1 bar, and all else is at 0 K. With the Fermi level less than 0.83 eV above the valence-band top, or less than 0.41 eV below the conduction-band bottom, its energy is below zero, so it would form until it had pushed the Fermi level back.", "The charges +1 and 0 are stable by 0.11 eV at most, which is within this method's error, so they may not all be stable. No charge more positive than +3 was calculated, though it may reach one, so a level may be missing, and the formation energy too high. Each charge's spin was chosen at a k-point that splits degenerate levels, and in PBEsol unless another came close there, so a higher one may be the true one. Only the nearest neighbours are listed, so longer bonds may be left out. In such a compound of W, HSE06's gap may be too wide as well as too narrow, and the levels' depths err with it. The edges' error also passes into the formation energies of charged states, and of those with a shallow or localised carrier.", "The remaining notes are on the crystal's structure and ground state.", "The crystal lies 16 meV per atom above another structure of this formula, one from the Materials Project in space group P2/c."]}, "run_times": {"this_property": ["Our DFT code, r²SCAN single point (36 atoms, 24 k-points): 27 s on 4 vCPUs (AMD EPYC).", "Our DFT code, HSE06 single point with band energies (36 atoms, 12 k-points, bands at 3 k-points): 3.7 min on 16 vCPUs (AMD EPYC).", "Our DFT code, r²SCAN single point with band energies (36 atoms, 54 k-points, bands at 4 k-points): 15 s on 16 vCPUs (AMD EPYC).", "Our DFT code, r²SCAN DFPT Γ-point phonons, permittivity and Born charges with their ground state (36 atoms, 24 k-points, further k-points of its own for the field's response): 2.8 min on 16 vCPUs (AMD EPYC).", "pydefect, finite-size charge corrections, 21 runs: 2 to 3 s each on 4 vCPUs (AMD EPYC), summing to 44 s.", "Its runs, timed or not, include those on the perfect crystal, and any on an element, but not those behind its hull of competing phases."]}}